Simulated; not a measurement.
{"formula": "Ca2ScRh5B2", "space_group": "P4/mbm", "property": "optical response and colour of a metal", "method": {"name": "r²SCAN", "program": "dft", "known_error": "In our tests on 21 metals, its reflectance near 633 nm missed the measured one by 4 percentage points in the median, but by 19 to 28 in copper, TiN and AuAl₂, and in an earlier test by 38 in VN."}, "notes": ["The spectrum is that of independent particles, without local fields or spin–orbit coupling. The free electrons' damping isn't calculated, but taken as 0.1 eV. The transitions between bands are smeared by 0.1 eV, and their lifetimes, which would smooth peaks and dips, are left out.", "A reflectance is a flat surface's at normal incidence, and the colour is that of its mirror reflection in daylight. They and ε are means over polarisations. The film is free-standing and has that mean ε, and the sunlight is AM1.5G. The sphere is far smaller than the wavelength, and a value for a range is a mean over photon energy.", "The lowest plasmon is taken as the first energy at which ε₁ rises through zero with an ε₂ under 2, or under 5 if that zero is sharp. The strongest peak of energy loss can lie far higher. Over 8 eV ε₁ often grazes zero, so the plasmon can be many eV wide, and another zero could have counted. Its energy hasn't been tested against measurement."], "structure": {"cell": {"a": 9.819, "c": 3.037}, "sites": [["Ca", "4g", 0.1768, 0.6768, 0], ["Sc", "2a", 0, 0, 0], ["Rh", "2c", 0, 0.5, 0.5], ["Rh", "8j", 0.07, 0.2269, 0.5], ["B", "4g", 0.3786, 0.8786, 0]], "relaxed_in": "r²SCAN", "starting_structure": "a calculated one from the Alexandria database"}, "values": {"unscreened_plasma_energy_of_free_electrons_eV": 4.01, "least_unscreened_plasma_energy_over_polarisations_eV": 3.92, "polarisation_of_plasmon_and_onset": "none, as they are those of the mean ε", "lowest_plasmon_eV": 12.53, "interband_onset_eV": null, "reflectance_percent": {"450 nm": 42, "550 nm": 49, "633 nm": 53, "650 nm": 53}, "permittivity_at_633_nm": {"ε1": -1.7, "ε2": 17}, "interband_ε2": {"0.5 eV": 107, "0.75 eV": 40, "1 eV": 18, "1.25 eV": 16, "1.5 eV": 16, "2 eV": 17, "3 eV": 9.7, "5 eV": 9.2}, "plasmonic_quality_−ε1/ε2_at_633_nm": 0.1, "colour_CIELAB": {"L*": 76, "a*": 3, "b*": 8, "C*": 8}, "sunlight_absorbed_by_an_opaque_piece_percent": 43, "daylight_through_a_10_nm_film_percent": 33, "width_of_hyperbolic_range_eV": 0.0, "absorption_of_a_small_sphere_in_water_um2_per_um3": {"400 to 700 nm": 20, "700 to 1350 nm": 7.5}, "mean_interband_ε2_from_800_to_2500_nm": 32}, "ground_state": {"method": "r²SCAN", "program": "dft", "energy_above_hull_meV_per_atom": 36, "magnetic_order": "none"}, "notes_on_the_results": {"notes": ["The free electrons' plasma energy is 4.01 eV (3.9 across c and 4.2 along c). The mean ε₁ first rises through zero at 2.50 eV, but with an ε₂ of 11 that is too damped to count as a plasmon. The lowest zero that is sharp, or has little loss, is the plasmon at 12.53 eV.", "Up to 8 eV, the mean ε₂ of the transitions between bands has a local peak of 11 at 4.4 eV. It is already over 1 at 0.3 eV, the lowest energy that is looked at, so no onset is given. A clear window, in which it stays under 1 just above the plasmon, is looked for only where the plasmon lies under 5 eV.", "At 633 nm, by axis, ε is −2.8 + 17i across c and 0.41 + 18i along c. Depending on the polarisation, it reflects 54% across c and 52% along c, a contrast of 2 points.", "The absorption of a small sphere of it in water has no strong, clear peak between 0.5 and 5 eV, but rises to 54 μm² per μm³ by 5 eV. The sphere's plasmon needs ε₁ near −3.5 and a small ε₂.", "From 2.75 eV to 3.18 eV, ε₁ is negative for one polarisation and positive for another, and that is the widest of several such stretches. But to count as hyperbolic it has to be larger in size than ε₂ in both, and no such range is 0.05 eV wide. Within that stretch it comes nearest at 2.92 eV, where ε is 1.5 + 9.5i across c and −1.8 + 12i along c."]}, "run_times": {"this_property": ["r²SCAN single point with independent-particle optics (20 atoms, 224 k-points, 112-point k-mesh for the optics, 294 bands, k·p interpolation between the k-points): 12 min on 4 vCPUs (Intel Xeon)."]}}